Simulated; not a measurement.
{"formula": "CsRb2KV2O7", "space_group": "C2/m", "property": "spin–orbit splittings at the band edges", "method": {"name": "r²SCAN with spin–orbit coupling", "program": "dft", "known_error": "In our tests on 11 semiconductors with no atom heavier than tellurium, r²SCAN's split-off energies were typically 5% under the measured ones (in Carrier and Wei, arXiv:cond-mat/0403409), while its gaps are usually too narrow, and its spin splittings have had only one test against measurement (Sakano et al., arXiv:1205.3005)."}, "notes": ["The bands, and so the gap, were made self-consistent with spin–orbit coupling, with no atom moved.", "The crystal has an inversion, which with time reversal keeps every level twofold, so no band's spins are split.", "Coordinates of k are in the reciprocal axes of the conventional cell.", "The remaining notes are on the crystal's structure and ground state.", "In a chromate or an alkali metal's vanadate, the gap in r²SCAN can be too wide, as four were by 15 to 23% in our tests."], "values": {"r²SCAN_gap_without_the_coupling_eV": 3.87, "r²SCAN_gap_with_the_coupling_eV": 3.87, "valence_top_at": "Γ", "conduction_bottom_at": "zone-boundary point k = (1, 0, 0)", "valence_spin_splitting_meV": 0, "valence_spin_splitting_coefficient_α_eV_Å": 0, "conduction_spin_splitting_meV": 0, "conduction_spin_splitting_coefficient_α_eV_Å": 0}, "structure": {"cell": {"a": 10.515, "b": 6.534, "c": 7.603, "beta": 102.73}, "sites": [["Cs", "2a", 0, 0, 0], ["Rb", "4i", 0.3284, 0, 0.7963], ["K", "2c", 0, 0, 0.5], ["V", "4i", 0.3599, 0, 0.3124], ["O", "2d", 0, 0.5, 0.5], ["O", "4i", 0.218, 0, 0.3803], ["O", "8j", 0.1275, 0.2892, 0.8101]], "relaxed_in": "r²SCAN", "starting_structure": "a calculated one from the Open Quantum Materials Database"}, "ground_state": {"method": "r²SCAN", "program": "dft", "energy_above_hull_meV_per_atom": 26, "magnetic_order": "none"}, "notes_on_the_results": {"notes": ["Without the coupling, neither edge is a threefold level that lies clear of the other bands, so no split-off energy is given."]}, "run_times": {"this_property": ["r²SCAN+SOC single point with band energies (13 atoms, 36 k-points, with a search for the band edges over many further k-points): 13 s on 16 vCPUs (Intel Xeon)."]}}